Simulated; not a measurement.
{"formula": "Ti3O3N2", "space_group": "Cm", "property": "dielectric response", "method": {"name": "r²SCAN perturbation theory, at 0 K", "program": "dft"}, "notes": ["The indices and the reflectance, at normal incidence, hold well below the gap and above the vibrations, and the polarisability is by Clausius and Mossotti's relation. A single permittivity is a mean over directions, and the single index and the reflectance follow from the mean electronic permittivity. The principal indices are listed lowest first, and the birefringence is their spread.", "Tensors have x along a and y in the plane of a and b, and a Born tensor is that of the atom at its site's listed position, with a row for each direction of the field. An element's sites are numbered in the structure's order.", "The listed frequencies are harmonic, at Γ and transverse, with each degenerate set given once. Stability away from Γ wasn't calculated.", "The static permittivity is for a cell that keeps its shape, so it leaves out any part from a piezoelectric strain.", "The remaining notes are on the crystal's structure and ground state.", "The gap in r²SCAN is typically 20 to 30% too narrow, by our tests."], "caution": "Some of these results are doubtful; see the notes after them.", "values": {"static_permittivity": 38.7, "electronic_permittivity": 7.68, "ionic_permittivity": 31.0, "refractive_index": 2.77, "principal_refractive_indices": [2.651, 2.799, 2.861], "birefringence": 0.21, "reflectance_below_the_gap": 0.221, "electronic_polarisability_Å3_per_formula_unit": 15.1, "static_permittivity_tensor": [[27.4, 0, -5.1], [0, 32.7, 0], [-5.1, 0, 56.2]], "electronic_permittivity_tensor": [[7.27, 0, -0.37], [0, 8.19, 0], [-0.37, 0, 7.6]], "born_charges_e": [{"site": "Ti1", "mean": 5.45, "tensor": [[7.03, 0, -0.07], [0, 5.06, 0], [-0.8, 0, 4.26]]}, {"site": "Ti2", "mean": 5.45, "tensor": [[5.49, 0, -0.39], [0, 6.63, 0], [0.49, 0, 4.22]]}, {"site": "Ti3", "mean": 5.85, "tensor": [[3.95, 0, -0.47], [0, 5.48, 0], [-0.06, 0, 8.13]]}, {"site": "Ti4", "mean": 6.04, "tensor": [[5.18, 0, -0.5], [0, 5.0, 0], [-1.58, 0, 7.93]]}, {"site": "Ti5", "mean": 5.51, "tensor": [[5.35, 0, -0.2], [0, 6.71, 0], [0.15, 0, 4.47]]}, {"site": "Ti6", "mean": 5.22, "tensor": [[5.35, 0, 0.84], [0, 5.96, 0], [0.94, 0, 4.35]]}, {"site": "O1", "mean": -2.98, "tensor": [[-1.79, 0, -0.59], [0, -4.36, 0], [-0.04, 0, -2.78]]}, {"site": "O2", "mean": -3.04, "tensor": [[-2.62, 0, -0.51], [0, -4.42, 0], [-0.02, 0, -2.06]]}, {"site": "O3", "mean": -3.14, "tensor": [[-1.41, 0, 0.14], [0, -4.93, 0], [0.11, 0, -3.1]]}, {"site": "O4", "mean": -2.97, "tensor": [[-4.3, 0, -0.49], [0, -0.93, 0], [-1.23, 0, -3.69]]}, {"site": "O5", "mean": -2.77, "tensor": [[-4.19, 0, 0.77], [0, -0.87, 0], [1.21, 0, -3.26]]}, {"site": "O6", "mean": -2.96, "tensor": [[-4.54, 0, -0.09], [0, -0.96, 0], [-1.05, 0, -3.38]]}, {"site": "N1", "mean": -3.92, "tensor": [[-2.89, 0, 0.1], [0, -5.38, 0], [-0.44, 0, -3.49]]}, {"site": "N2", "mean": -3.94, "tensor": [[-2.33, 0, 0.31], [0, -6.0, 0], [0.26, 0, -3.49]]}, {"site": "N3", "mean": -4.0, "tensor": [[-2.58, 0, 0.43], [0, -5.96, 0], [0.26, 0, -3.45]]}, {"site": "N4", "mean": -3.81, "tensor": [[-5.72, 0, 0.72], [0, -1.03, 0], [1.82, 0, -4.67]]}], "infrared_active_frequencies_cm-1": [129, 138, 139, 161, 161, 177, 186, 201, 225, 229, 237, 245, 252, 263, 270, 275, 305, 309, 311, 324, 341, 377, 397, 418, 419, 441, 456, 467, 474, 486, 496, 516, 531, 541, 563, 580, 599, 604, 623, 670, 675, 700, 740, 761, 828], "permittivity_that_each_adds": [2.34, 0.0, 0.01, 0.92, 0.09, 0.55, 0.1, 0.05, 0.05, 0.0, 0.26, 8.92, 0.01, 0.21, 0.17, 1.33, 0.47, 2.11, 0.49, 0.13, 0.67, 0.9, 1.38, 6.58, 0.3, 0.15, 0.02, 0.45, 0.35, 0.52, 0.08, 0.05, 0.26, 0.34, 0.12, 0.03, 0.1, 0.18, 0.0, 0.02, 0.02, 0.12, 0.03, 0.1, 0.09], "other_optical_frequencies_cm-1": [], "highest_polar_longitudinal_frequency_cm-1": 896}, "structure": {"cell": {"a": 9.812, "b": 3.777, "c": 9.899, "beta": 90.57}, "sites": [["Ti", "2a", 0, 0, 0], ["Ti", "2a", 0.0079, 0, 0.3932], ["Ti", "2a", 0.0652, 0, 0.6951], ["Ti", "2a", 0.675, 0, 0.1936], ["Ti", "2a", 0.7204, 0, 0.4966], ["Ti", "2a", 0.73, 0, 0.8882], ["O", "2a", 0.1121, 0, 0.1842], ["O", "2a", 0.5503, 0, 0.0184], ["O", "2a", 0.6155, 0, 0.6898], ["O", "2a", 0.8186, 0, 0.3256], ["O", "2a", 0.909, 0, 0.8215], ["O", "2a", 0.9099, 0, 0.559], ["N", "2a", 0.1694, 0, 0.8663], ["N", "2a", 0.1708, 0, 0.5209], ["N", "2a", 0.5591, 0, 0.3649], ["N", "2a", 0.8192, 0, 0.0599]], "relaxed_in": "r²SCAN", "starting_structure": "a calculated one from the Alexandria database"}, "ground_state": {"method": "r²SCAN", "program": "dft", "energy_above_hull_meV_per_atom": 36, "magnetic_order": "none"}, "notes_on_the_results": {"notes": ["The k-mesh may be coarse for the vibrations. It wasn't refined further, since a small error in their forces would change the static permittivity by under 4%.", "Of the 31.0 that the ions add to the mean permittivity, 8.92 comes from the vibration at 245 cm⁻¹ (kinetic energy 48% Ti, 37% O and 16% N) and 6.58 from that at 418 cm⁻¹ (55% O, 25% N and 20% Ti). The lowest vibration that adds 0.1 or more is at 129 cm⁻¹ (69% Ti, 17% O and 14% N), and adds 2.34. The polar vibrations' mean frequency, weighted by what each adds and taken over inverse squares, is 253 cm⁻¹.", "The lowest optical vibration's kinetic energy is 69% Ti, 17% O and 14% N, and the highest one's 78% N and 16% O.", "The remaining notes are on the crystal's structure and ground state.", "Another structure of this formula, one from the Materials Project in space group Cm too but with its atoms arranged differently, lies 26 meV per atom below the crystal."], "on_the_method": {"known_error": "In our tests against measurements, in r²SCAN, electronic permittivities over 5, in transition metals' compounds, were typically 16% too high (12 crystals), and static ones from 20 to 40 were 16% off (20, mostly measured at room temperature)."}}, "run_times": {"this_property": ["r²SCAN DFPT Γ-point phonons, permittivity and Born charges with their ground state (16 atoms, 80 k-points, further k-points of its own for the field's response): 61 s on 16 vCPUs (AMD EPYC)."]}}